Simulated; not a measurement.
{"formula": "MgSeO4", "space_group": "Cmcm", "property": "spin–orbit splittings at the band edges", "method": {"name": "r²SCAN with spin–orbit coupling", "program": "dft", "known_error": "In our tests on 11 semiconductors with no atom heavier than tellurium, r²SCAN's split-off energies were typically 5% under the measured ones (in Carrier and Wei, arXiv:cond-mat/0403409), while its gaps are usually too narrow, and its spin splittings have had only one test against measurement (Sakano et al., arXiv:1205.3005)."}, "notes": ["The bands, and so the gap, were made self-consistent with spin–orbit coupling, with no atom moved.", "The crystal has an inversion, which with time reversal keeps every level twofold, so no band's spins are split.", "Coordinates of k are in the reciprocal axes of the conventional cell.", "The remaining notes are on the crystal's structure and ground state.", "The gap in r²SCAN is typically 20 to 30% too narrow, by our tests."], "structure": {"cell": {"a": 5.44, "b": 8.198, "c": 6.503}, "sites": [["Mg", "4a", 0, 0, 0], ["Se", "4c", 0, 0.3517, 0.25], ["O", "8f", 0, 0.2444, 0.0406], ["O", "8g", 0.2472, 0.4717, 0.25]], "relaxed_in": "r²SCAN", "starting_structure": "a calculated one from the Materials Project"}, "values": {"r²SCAN_gap_without_the_coupling_eV": 4.03, "r²SCAN_gap_with_the_coupling_eV": 4.03, "valence_top_at": "zone-boundary point k = (0, 1, 0)", "conduction_bottom_at": "Γ", "valence_spin_splitting_meV": 0, "valence_spin_splitting_coefficient_α_eV_Å": 0, "conduction_spin_splitting_meV": 0, "conduction_spin_splitting_coefficient_α_eV_Å": 0}, "ground_state": {"method": "r²SCAN", "program": "dft", "energy_above_hull_meV_per_atom": 0, "magnetic_order": "none"}, "notes_on_the_results": {"notes": ["Without the coupling, neither edge is a threefold level that lies clear of the other bands, so no split-off energy is given."]}, "run_times": {"this_property": ["r²SCAN+SOC single point with band energies (12 atoms, 60 k-points, with a search for the band edges): 46 s on 16 vCPUs (AMD EPYC)."]}}